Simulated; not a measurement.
{"formula": "SrCuSb", "space_group": "P6_3/mmc", "property": "Bader charges", "method": {"name": "r²SCAN+rVV10, with Bader's analysis of the density", "program": "our DFT code", "known_error": "In our tests on over 100 crystals, our DFT code's and VASP's mean charges of an element differed by 0.01 e in the median, and by about 0.3 e at most, in perchlorates, where our DFT code's match a calculation with all the electrons."}, "notes": ["A Bader charge is not an oxidation state: in a salt it's usually smaller, and in an alloy it also counts how the atoms share the space.", "Our own script averages the atoms' charges, and gives any maximum of the density on a bond between two like atoms of a non-metal or metalloid to those atoms.", "The values leave out spin–orbit coupling."], "caution": "The crystal's structure or ground state is in some doubt; see the notes after the results.", "values": {"mean_charges_e": {"Sr": 1.42, "Cu": -0.27, "Sb": -1.15}, "mean_basin_volumes_Å3": {"Sr": 19.6, "Cu": 20.1, "Sb": 37.3}}, "structure": {"cell": {"a": 4.494, "c": 8.807}, "sites": [["Sr", "2a", 0, 0, 0], ["Cu", "2c", "1/3", "2/3", 0.25], ["Sb", "2d", "1/3", "2/3", 0.75]], "relaxed_in": "r²SCAN+rVV10", "starting_structure": "a calculated one from the Materials Project"}, "ground_state": {"method": "r²SCAN+rVV10", "program": "our DFT code", "energy_above_hull_meV_per_atom": 0, "magnetic_order": "none"}, "notes_on_the_results": {"notes": ["The remaining notes are on the crystal's structure and ground state.", "In r²SCAN+rVV10, a gap as narrow as this crystal's is often half the real one, or less."]}, "run_times": {"this_property": ["Our DFT code, r²SCAN+rVV10 single point with Bader charges (6 atoms, 726 k-points): 17 s on 4 vCPUs (Intel Xeon)."]}}